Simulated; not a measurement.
{"material": "amorphous SiO₂/largely crystalline HfO₂ with an oxide layer of 50% B and 50% Ra", "family": "dipole layers between amorphous silica and largely crystalline hafnia", "design": {"dopant": "Ra", "codopant": "B", "share": 50}, "added_cations_1e14_per_cm2": {"B": 3.63, "Ra": 3.63}, "method": "Learned potentials made this structure. NEP89 quenched the two films, and PET-MAD relaxed them, and then, with every mass set to 25 u, melted the middle of the stack at 5000 K, held it at 3200 K for 4.5 ps, cooled it to 1400 K in 9 ps and then to 100 K, and relaxed it. r²SCAN at 500 eV (PAW, Γ point, dipole correction) then relaxed it for up to 12 steps, towards 0.12 eV/Å. Atoms tagged 0 stayed where the potentials put them, and those tagged 2 moved as one body. The undoped stacks' and crystalline oxides' values were calculated beforehand in the DFT code, with the same PAW files. A threshold shift is the vacuum step of a blank, which is the same stack with a layer of HfO₂, less this stack's.", "check_against_measurements": "This method missed its check: for six elements, differences between mean shifts were 0.32 V off, where 0.25 was allowed and predicting no change gives 0.44. That supports a large change's direction, and not its size. The other quantities are unchecked. No measured shift was compared for B. No measured shift was compared for Ra.", "limits": "There is no silicon channel, gate metal or fixed charge, and the layer was put at the interface by hand. The potentials have no explicit long-range electrostatics. PET-MAD's energies favour large dipoles more than r²SCAN's do, so it probably exaggerates differences between layers. The slab's free faces can set its gap. The melt's height is fixed by an assumed volume for each oxide, which the added thickness mostly repeats.", "note": "This is one small glass. Its step scatters from glass to glass by 0.6 to 1.2 V, depending on the layer, so only the mean of many is a prediction. A state's shares are as the DFT code divides it among the atoms, and another division would give other shares.", "zero_of_the_shifts": "The blank only adds HfO₂ to HfO₂, which should shift nothing, yet its vacuum step lies 0.26 ± 0.05 V from that of the stack with no layer, for an unknown cause. So the zero of these shifts is unsure by about that much, and those from the blank were mostly more negative than the measured ones.", "threshold_shift_of_all_cells_V": {"mean": -0.933, "standard_error": 0.08, "cells": 128, "mean_from_the_stack_with_no_layer": -0.669}, "r2SCAN": {"vacuum_step_hafnia_less_silica_eV": -0.248, "slab_gap_eV": 4.147, "highest_filled_state_shares": {"O": 0.93, "Si": 0.0, "Hf": 0.02, "B": 0.02, "Ra": 0.03}, "lowest_empty_state_shares": {"O": 0.68, "Si": 0.13, "Hf": 0.05, "B": 0.05, "Ra": 0.1}, "threshold_shift_V": -1.134, "largest_force_left_eV_per_angstrom": 0.077, "dopants": {"B": {"effective_coordination_number": 2.71, "oxygen_bond_angstrom": 1.344, "share_of_its_oxygens_on_Si": 0.55, "share_of_its_oxygens_on_Hf": 0.36}, "Ra": {"effective_coordination_number": 6.23, "oxygen_bond_angstrom": 2.858, "share_of_its_oxygens_on_Si": 0.17, "share_of_its_oxygens_on_Hf": 0.83}}, "Si_O_Si_bridges": 45, "oxygens_on_one_Si": 8, "O_O_bonds": 0}, "structure_from_the_learned_potentials": {"cell_angstrom": [10.5, 10.5, 30.0], "elements": "O O O O O O O O Si O Si O O O Si O Si O O Si O Si O O Si Si Si O O O Si O O O Si O Si O O O Si O O O O O O O O Si Si Si Si O Si O O O O Si O O Si O Si O Si O O O Si Si Hf O O Hf Hf O O O O Hf O O O O O Hf O Hf O O O O Hf O O Hf O Hf O Hf O O O O O O Hf O O O O Hf Hf Hf O Hf O O Hf O O O Hf O Hf O O O Hf Hf O O Hf O Hf O O O Hf O Hf O B B O B Ra O Ra Ra B O O O O O O O Ra O", "tags": "001010101101101100101000000111100101010101101000101000101111001110101011212122221212212111121121211212122211222212112122112122122122112111121211111111111111111111", "positions_angstrom": [[5.346, 7.885, 5.818], [6.791, 5.822, 6.219], [9.264, 0.137, 12.823], [0.037, 2.566, 7.034], [6.565, 8.72, 12.542], [3.437, 4.273, 8.453], [3.746, 7.246, 12.507], [1.665, 0.792, 6.066], [3.538, 8.611, 11.665], [6.355, 0.013, 10.639], [1.586, 2.216, 6.828], [8.292, 7.008, 11.729], [10.159, 9.176, 10.731], [2.336, 8.826, 7.564], [7.356, 0.97, 9.781], [1.526, 3.328, 10.048], [7.77, 0.373, 6.667], [4.191, 5.452, 6.194], [5.848, 3.458, 11.822], [1.474, 7.513, 8.041], [3.764, 4.916, 12.148], [8.383, 5.905, 6.488], [7.542, 0.557, 8.262], [5.347, 9.317, 8.014], [9.937, 8.491, 6.278], [5.214, 8.133, 9.129], [2.143, 9.734, 6.203], [9.184, 5.094, 13.151], [4.296, 9.936, 12.24], [3.977, 8.38, 10.128], [9.858, 0.164, 11.338], [5.153, 6.782, 8.214], [8.458, 3.424, 8.353], [2.397, 2.72, 12.446], [2.932, 2.97, 9.268], [6.672, 2.412, 9.877], [5.375, 6.476, 6.616], [6.415, 0.817, 13.163], [8.534, 5.994, 8.113], [1.962, 8.918, 11.784], [9.028, 3.075, 6.855], [7.915, 2.705, 12.694], [9.618, 5.167, 10.363], [8.937, 9.77, 6.368], [0.332, 6.858, 11.94], [9.098, 7.178, 5.741], [3.725, 9.862, 5.762], [1.899, 6.135, 7.261], [8.851, 0.955, 10.373], [8.52, 4.809, 9.224], [5.925, 10.151, 12.154], [2.922, 4.879, 7.022], [5.168, 9.394, 6.386], [10.449, 7.977, 7.732], [9.275, 3.455, 13.168], [0.84, 8.941, 5.499], [6.51, 7.873, 10.057], [0.803, 0.974, 11.31], [9.661, 2.681, 14.516], [1.153, 2.568, 11.406], [6.382, 10.398, 5.953], [2.355, 1.893, 8.214], [0.814, 8.073, 10.978], [3.953, 2.644, 10.48], [6.271, 2.546, 13.308], [8.192, 1.866, 6.158], [3.98, 3.28, 12.057], [2.261, 3.598, 6.23], [1.469, 7.392, 9.66], [8.988, 4.465, 6.004], [9.496, 5.967, 11.784], [6.777, 7.426, 11.582], [4.071, 2.438, 24.076], [9.799, 8.273, 17.215], [2.782, 4.191, 24.446], [4.969, 7.461, 18.414], [1.405, 4.19, 22.976], [0.283, 9.44, 22.68], [8.063, 5.933, 22.485], [8.057, 9.435, 22.485], [0.603, 0.662, 17.5], [4.068, 9.438, 24.077], [9.326, 9.557, 19.44], [5.536, 5.939, 22.678], [5.222, 7.688, 24.497], [9.886, 0.112, 15.338], [2.809, 9.438, 22.493], [2.538, 0.42, 17.888], [4.118, 9.105, 17.544], [8.375, 1.035, 14.435], [6.538, 9.257, 18.424], [8.027, 7.687, 24.438], [3.771, 0.402, 19.659], [5.158, 9.161, 15.036], [1.405, 7.691, 22.978], [9.269, 6.374, 19.516], [2.777, 0.688, 24.448], [2.76, 9.365, 20.464], [1.95, 4.123, 20.75], [4.073, 5.938, 24.074], [7.1, 4.079, 20.732], [6.656, 4.19, 22.971], [2.378, 2.364, 18.543], [10.468, 7.691, 24.501], [5.224, 4.189, 24.498], [2.779, 7.691, 24.449], [3.607, 0.86, 16.261], [7.476, 0.078, 16.072], [9.316, 9.438, 24.069], [2.813, 5.942, 22.492], [0.286, 2.44, 22.68], [5.532, 9.44, 22.681], [7.174, 3.623, 17.986], [9.318, 2.439, 24.07], [5.575, 10.409, 16.901], [9.334, 10.269, 17.216], [5.219, 0.69, 24.5], [3.092, 2.273, 20.407], [8.026, 0.691, 24.434], [10.466, 0.689, 24.498], [0.147, 7.823, 19.001], [6.654, 6.355, 18.515], [8.029, 4.192, 24.447], [6.814, 7.742, 20.853], [6.649, 0.69, 22.968], [8.06, 2.447, 22.486], [7.524, 9.502, 20.169], [0.288, 5.941, 22.685], [10.47, 4.188, 24.5], [1.607, 0.732, 20.902], [1.403, 0.69, 22.976], [9.318, 5.937, 24.072], [6.796, 0.768, 20.735], [5.155, 6.887, 16.127], [6.652, 7.69, 22.968], [3.99, 7.77, 20.166], [2.597, 5.988, 20.094], [1.717, 9.192, 18.775], [1.429, 7.68, 20.845], [2.811, 2.436, 22.494], [7.55, 5.959, 20.249], [5.533, 2.44, 22.68], [6.466, 2.428, 19.562], [8.359, 1.583, 18.251], [6.59, 3.529, 10.613], [4.445, 6.087, 12.224], [10.366, 3.246, 12.023], [5.089, 8.004, 15.522], [10.371, 2.736, 19.676], [4.578, 2.635, 13.48], [1.838, 0.636, 14.298], [4.474, 3.651, 16.817], [8.326, 2.891, 17.698], [5.582, 1.536, 17.958], [9.433, 3.532, 17.307], [7.16, 4.686, 10.178], [5.797, 6.21, 12.047], [3.908, 5.763, 18.581], [6.773, 2.658, 14.859], [4.727, 3.205, 19.932], [8.544, 5.82, 16.566], [1.262, 6.199, 18.686]]}, "structure_after_r2SCAN": {"cell_angstrom": [10.5, 10.5, 30.0], "elements": "O O O O O O O O Si O Si O O O Si O Si O O Si O Si O O Si Si Si O O O Si O O O Si O Si O O O Si O O O O O O O O Si Si Si Si O Si O O O O Si O O Si O Si O Si O O O Si Si Hf O O Hf Hf O O O O Hf O O O O O Hf O Hf O O O O Hf O O Hf O Hf O Hf O O O O O O Hf O O O O Hf Hf Hf O Hf O O Hf O O O Hf O Hf O O O Hf Hf O O Hf O Hf O O O Hf O Hf O B B O B Ra O Ra Ra B O O O O O O O Ra O", "tags": "001010101101101100101000000111100101010101101000101000101111001110101011212122221212212111121121211212122211222212112122112122122122112111121211111111111111111111", "positions_angstrom": [[5.346, 7.885, 5.818], [6.791, 5.822, 6.219], [9.329, 0.07, 12.86], [0.037, 2.566, 7.034], [6.672, 8.664, 12.498], [3.437, 4.273, 8.453], [3.868, 7.2, 12.492], [1.665, 0.792, 6.066], [3.616, 8.574, 11.692], [6.38, -0.043, 10.608], [1.586, 2.216, 6.828], [8.392, 7.024, 11.547], [10.258, 9.173, 10.751], [2.336, 8.826, 7.564], [7.416, 0.921, 9.805], [1.558, 3.307, 10.094], [7.77, 0.373, 6.667], [4.191, 5.452, 6.194], [5.951, 3.398, 11.842], [1.474, 7.513, 8.041], [3.891, 4.87, 12.192], [8.383, 5.905, 6.488], [7.542, 0.557, 8.262], [5.347, 9.317, 8.014], [9.937, 8.491, 6.278], [5.214, 8.133, 9.129], [2.143, 9.734, 6.203], [9.18, 5.166, 13.1], [4.397, 9.872, 12.302], [3.996, 8.394, 10.132], [9.939, 0.144, 11.394], [5.153, 6.782, 8.214], [8.458, 3.424, 8.353], [2.535, 2.69, 12.448], [2.932, 2.97, 9.268], [6.772, 2.376, 9.905], [5.375, 6.476, 6.616], [6.55, 0.756, 13.109], [8.534, 5.994, 8.113], [2.047, 8.868, 11.825], [9.028, 3.075, 6.855], [8.044, 2.7, 12.712], [9.669, 5.108, 10.325], [8.937, 9.77, 6.368], [0.411, 6.818, 11.919], [9.098, 7.178, 5.741], [3.725, 9.862, 5.762], [1.899, 6.135, 7.261], [8.906, 0.877, 10.393], [8.52, 4.809, 9.224], [6.031, 10.096, 12.149], [2.922, 4.879, 7.022], [5.168, 9.394, 6.386], [10.449, 7.977, 7.732], [9.334, 3.545, 13.218], [0.84, 8.941, 5.499], [6.524, 7.844, 10.016], [0.848, 0.994, 11.363], [9.69, 2.933, 14.643], [1.235, 2.569, 11.487], [6.382, 10.398, 5.953], [2.355, 1.893, 8.214], [0.894, 8.063, 10.998], [4.022, 2.668, 10.437], [6.413, 2.422, 13.346], [8.192, 1.866, 6.158], [4.116, 3.231, 12.054], [2.261, 3.598, 6.23], [1.509, 7.389, 9.65], [8.988, 4.465, 6.004], [9.562, 5.959, 11.722], [6.858, 7.387, 11.525], [5.172, 2.61, 24.211], [10.773, 8.485, 17.286], [3.883, 4.363, 24.581], [5.999, 7.544, 18.61], [2.506, 4.362, 23.111], [1.384, 9.612, 22.815], [9.164, 6.105, 22.621], [9.158, 9.607, 22.62], [1.607, 0.686, 17.178], [5.168, 9.61, 24.212], [10.273, 9.767, 19.502], [6.637, 6.111, 22.813], [6.322, 7.86, 24.632], [10.494, 0.405, 15.241], [3.91, 9.61, 22.629], [3.394, 0.641, 17.99], [5.048, 9.07, 17.68], [8.773, 1.073, 14.528], [7.422, 9.381, 18.634], [9.128, 7.859, 24.573], [4.728, 0.587, 19.732], [6.09, 9.156, 15.209], [2.505, 7.863, 23.113], [10.337, 6.572, 19.654], [3.877, 0.86, 24.583], [3.779, 9.544, 20.575], [2.903, 4.299, 20.891], [5.174, 6.11, 24.209], [8.186, 4.22, 20.83], [7.757, 4.362, 23.106], [3.203, 2.515, 18.683], [11.569, 7.863, 24.636], [6.324, 4.361, 24.634], [3.88, 7.863, 24.584], [4.543, 0.919, 16.418], [8.226, 0.092, 16.206], [10.417, 9.61, 24.204], [3.914, 6.114, 22.628], [1.386, 2.613, 22.815], [6.633, 9.612, 22.816], [8.224, 3.718, 18.031], [10.419, 2.611, 24.205], [6.383, 10.502, 17.093], [10.252, 10.456, 17.185], [6.32, 0.862, 24.636], [4.031, 2.473, 20.501], [9.127, 0.863, 24.569], [11.567, 0.861, 24.633], [1.131, 8.054, 19.083], [7.714, 6.479, 18.701], [9.13, 4.364, 24.582], [7.888, 7.895, 21.006], [7.75, 0.862, 23.104], [9.16, 2.619, 22.621], [8.506, 9.672, 20.28], [1.389, 6.113, 22.82], [11.571, 4.36, 24.635], [2.624, 0.912, 21.057], [2.503, 0.862, 23.111], [10.418, 6.109, 24.207], [7.868, 0.971, 20.852], [6.23, 6.897, 16.329], [7.753, 7.862, 23.103], [4.983, 7.932, 20.319], [3.564, 6.176, 20.208], [2.623, 9.483, 18.949], [2.433, 7.881, 20.981], [3.912, 2.608, 22.629], [8.64, 6.122, 20.4], [6.634, 2.612, 22.816], [7.455, 2.591, 19.63], [9.429, 1.686, 18.249], [6.658, 3.492, 10.632], [4.571, 6.04, 12.23], [10.512, 3.315, 12.156], [6.077, 8.018, 15.74], [11.156, 2.716, 20.118], [4.704, 2.53, 13.467], [2.565, 0.725, 14.459], [5.415, 3.79, 16.956], [9.429, 3.04, 17.804], [6.576, 1.66, 18.09], [10.55, 3.703, 17.552], [7.175, 4.672, 10.173], [5.92, 6.161, 12.039], [4.946, 5.848, 18.815], [6.908, 2.5, 14.893], [5.716, 3.32, 20.052], [9.529, 5.965, 16.768], [2.344, 6.534, 18.73]]}, "run_times": ["melt and quench of 2 cells with the learned potential PET-MAD, 64 runs (162 atoms): 3,363 to 5,382 s each on 4 vCPUs (AMD EPYC).", "r²SCAN relaxation, 128 runs (162 atoms): 277 to 1,927 s each on 16 vCPUs (AMD EPYC, Intel Xeon).", "HSE06 single point, 4 runs (162 atoms): 402 to 919 s each on 16 vCPUs (AMD EPYC, Intel Xeon)."]}